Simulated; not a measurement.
{"formula": "Li2MgBr4", "space_group": "Cmmm", "property": "Seebeck coefficient against doping and temperature", "of": {"carriers": "electrons"}, "method": {"name": "Boltzmann equation at a constant relaxation time, on HSE06's bands with spin–orbit coupling, as our own script fitted them to its levels and r²SCAN's", "program": "The DFT code and BoltzTraP2 26.3.1", "known_error": "In our only tests with gaps over 1 eV in r²SCAN, on three oxides and TiCoSb, whose gaps reach 2.2 eV, it fell short of all 14 measured coefficients, typically by a third."}, "notes": ["BoltzTraP2 interpolated the bands from 162 k-points that symmetry leaves distinct, and misses further points near the edges by about 1 meV.", "Each mass is that of one parabolic band with as many electrons and the same conductivity or Seebeck coefficient.", "The values without an axis are for grains of all orientations side by side.", "While one sign of carrier conducts, the coefficient depends on how the relaxation time changes with energy, and not on its length. The second set of values has scattering in proportion to the density of states, which in doped crystals missed measurements by more, nearly always falling short, and sometimes had the wrong sign.", "The highest power factor is sought among the dopings of 10¹⁷ to 10²¹ per cm³ that give the coefficient the carriers' own sign, and leave the Fermi level within 0.5 eV of the gap.", "Doping only moves the Fermi level in the static crystal's bands, which is crude at 10²¹ per cm³. Phonon drag and polarons are left out, and whether the crystal can be so doped or so heated isn't calculated.", "The remaining notes are on the crystal's structure and ground state.", "The gap of a halide in r²SCAN is typically 25 to 35% too narrow, by our tests."], "caution": "Some of these results are doubtful; see the notes after them.", "structure": {"cell": {"a": 7.791, "b": 11.025, "c": 3.864}, "sites": [["Li", "4e", 0.25, 0.25, 0], ["Mg", "2c", 0.5, 0, 0.5], ["Br", "4g", 0.2615, 0, 0], ["Br", "4j", 0, 0.2579, 0.5]], "relaxed_in": "r²SCAN", "starting_structure": "a calculated one from the Materials Project"}, "values": {"net_doping_per_cm3": [1e+18, 1e+19, 1e+20, 1e+21], "seebeck_coefficient_microvolt_per_K": {"300 K": [-346, -162, -45, null], "600 K": [-436, -243, -87, null], "900 K": [-490, -295, -123, null]}, "seebeck_coefficient_with_scattering_by_density_of_states_microvolt_per_K": {"300 K": [-297, -123, -26, null], "600 K": [-387, -197, -54, null], "900 K": [-438, -244, -80, null]}, "seebeck_coefficient_by_axis_microvolt_per_K": {"a": {"300 K": [-346, -162, -45, null], "600 K": [-436, -243, -86, null], "900 K": [-489, -294, -122, null]}, "b": {"300 K": [-346, -162, -45, null], "600 K": [-436, -243, -87, null], "900 K": [-490, -295, -123, null]}, "c": {"300 K": [-346, -163, -46, null], "600 K": [-437, -244, -88, null], "900 K": [-491, -296, -124, null]}}, "conductivity_over_relaxation_time_1e18_per_ohm_m_s": {"300 K": [0.087, 0.86, 8.0, null], "600 K": [0.084, 0.84, 7.8, null], "900 K": [0.082, 0.81, 7.7, null]}, "conductivity_over_relaxation_time_by_axis_1e18_per_ohm_m_s": {"a": {"300 K": [0.081, 0.8, 7.3, null], "600 K": [0.078, 0.78, 7.2, null], "900 K": [0.075, 0.75, 7.0, null]}, "b": {"300 K": [0.085, 0.84, 7.8, null], "600 K": [0.082, 0.82, 7.6, null], "900 K": [0.08, 0.79, 7.5, null]}, "c": {"300 K": [0.095, 0.94, 8.8, null], "600 K": [0.093, 0.92, 8.7, null], "900 K": [0.09, 0.89, 8.5, null]}}, "fermi_level_above_the_conduction_band_bottom_eV": {"300 K": [-0.04, 0.04, 0.23, null], "600 K": [-0.13, 0.0, 0.22, null], "900 K": [-0.25, -0.06, 0.21, null]}, "conductivity_mass_in_electron_masses": {"300 K": [0.32, 0.33, 0.35, null], "600 K": [0.33, 0.34, 0.36, null], "900 K": [0.35, 0.35, 0.37, null]}, "seebeck_mass_in_electron_masses": {"300 K": [0.32, 0.32, 0.33, null], "600 K": [0.32, 0.32, 0.33, null], "900 K": [0.33, 0.33, 0.34, null]}, "highest_power_factor_over_relaxation_time_1e10_W_per_m_K2_s": {"300 K": 2.3, "600 K": 6.4, "900 K": 12}, "doping_at_that_power_factor_per_cm3": {"300 K": 2e+19, "600 K": 4e+19, "900 K": 9e+19}, "seebeck_coefficient_at_that_power_factor_microvolt_per_K": {"300 K": -131, "600 K": -136, "900 K": -133}, "gap_of_these_bands_eV": 5.62}, "ground_state": {"method": "r²SCAN", "program": "dft", "energy_above_hull_meV_per_atom": 2, "magnetic_order": "none"}, "notes_on_the_results": {"notes": ["The bands are r²SCAN's, corrected by a fit to HSE06's own levels at 60 k-points. Near the edges the fit misses a point that is left out of it by about 1 meV, on average.", "The bands have a gap of 5.62 eV, against a gap of 5.25 eV in r²SCAN with spin–orbit coupling.", "Within 0.3 eV of their bottom, the conduction bands have minima at Γ (one valley).", "A null Seebeck coefficient at one doping is where the Fermi level would lie over 0.5 eV beyond the gap, which wasn't calculated.", "The remaining notes are on the crystal's structure and ground state.", "Learned potentials relaxed some other structures of this formula and put them higher, and DFT didn't calculate them, so one may still be lower."]}, "run_times": {"this_property": ["r²SCAN+SOC single point with band energies, 3 runs (7 atoms, 54 k-points): from 6 s (bands at 27 k-points) to 11 s (bands at 48 k-points) on 16 vCPUs (AMD EPYC), summing to 27 s.", "r²SCAN+SOC single point with band energies, 2 runs (7 atoms, 54 k-points): 10 s (bands at 8 k-points) and 12 s (bands at 12 k-points) on 4 vCPUs (AMD EPYC).", "Gaussian-process model of a hybrid's correction to the bands, 3 runs: 2 s each on 4 vCPUs (Intel Xeon), summing to 6 s.", "HSE06+SOC single point with band energies, 2 runs (7 atoms, 45 k-points, light settings): 39 s (bands at 20 k-points) and 79 s (bands at 28 k-points) on 16 vCPUs.", "BoltzTraP2, band interpolation and Boltzmann transport (7 atoms, 8 bands, 162 irreducible k-points): 7 s on 4 vCPUs (Intel Xeon).", "BoltzTraP2, band interpolation and search for valleys (7 atoms, 8 bands, 162 irreducible k-points): 3 s on 4 vCPUs (Intel Xeon).", "Together these used 41 vCPU-minutes."]}}